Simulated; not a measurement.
{"formula": "CoO2", "space_group": "C2/m", "property": "one free layer's structure and bands, and the energy to peel it off the crystal", "method": {"name": "r²SCAN+U+rVV10 (U = 2.3 eV on Co), with HSE06 for the gap that is marked so", "program": "dft", "known_error": "Layers with moments or a Hubbard U are all but untested against measurement, and in our tests of r²SCAN+rVV10 on others its exfoliation energies lay within the wide scatter of measurements for three crystals and 35% under the one measurement for a fourth, the gaps of 11 monolayers were on average a fifth narrower than tunnelling spectra give on a substrate (which itself narrows them), and the ionisation energies of three dichalcogenides were within 0.15 eV of the usual values on a substrate, so that with the narrow gaps their affinities came out 0.4 to 0.6 eV too large, while wide-gap BN's ionisation energy was 1.5 eV too small. Those tests were all without HSE06."}, "notes": ["The gap is called direct or indirect in the zone of the layer's magnetic cell.", "X lies along the layer's a, and Y along its b.", "The layer's gap and levels depend on the Hubbard U, and on the program: in our tests on three such layers, two programs' gaps differed by 0.03 to 0.5 eV.", "The layer's values leave out spin–orbit coupling.", "The free layer keeps the order of spins that it has within the crystal, and no other was tried.", "The shortest contact between the crystal's layers is O–O.", "The layer was relaxed with about 14 Å of vacuum between its images, keeping its symmetry, and wasn't tested for distortions or unstable vibrations. Its cell is converged to about 0.3% by its stress, with any steps made between relaxations in fixed cells.", "The space group and the ground state are the bulk crystal's, as are the sizes of the errors in the later notes, though their warnings about the method hold for the layer too.", "The remaining notes are on the crystal's structure and ground state.", "In our tests on oxides, the gap in r²SCAN with a U missed measured ones by 0.5 eV on average, and was about as often too wide as too narrow.", "r²SCAN+U+rVV10 can choose the wrong magnetic order, or give one to a crystal that really has none.", "With a U, an order of the d orbitals can distort a crystal far more than it really does."], "caution": "Some of these results are doubtful; see the notes after them.", "structure": {"free_layer": {"layer_group_in_its_standard_setting": "c2/m11", "cell": {"a": 2.779, "b": 4.886, "gamma": 90.0}, "columns": ["element", "x", "y", "height_Å", "moment_within_its_sphere_μB"], "atoms": [["Co", 0.4998, 0.0, 0.0, 1.04], ["Co", 0.9998, 0.5, 0.0, -1.04], ["O", 0.4998, 0.3327, -0.933, -0.01], ["O", 0.9998, 0.8327, -0.933, 0.01], ["O", 0.4998, 0.6673, 0.933, -0.01], ["O", 0.9998, 0.1673, 0.933, 0.01]], "relaxed_in": "r²SCAN+U+rVV10 (U = 2.3 eV on Co)"}, "bulk_crystal": {"cell": {"a": 4.896, "b": 2.781, "c": 8.855, "beta": 101.05}, "sites": [["Co", "2a", 0, 0, 0], ["Co", "2d", 0, 0.5, 0.5], ["O", "4i", 0.1302, 0, 0.3929], ["O", "4i", 0.2955, 0, 0.8929]], "relaxed_in": "r²SCAN+U+rVV10 (U = 2.3 eV on Co)", "starting_structure": "a calculated one from the Materials Project"}}, "values": {"exfoliation_energy_meV_per_Å2": 22.7, "exfoliation_energy_meV_per_atom": 51, "layer_band_gap_eV": 1.55, "layer_gap_is_direct": false, "layer_least_direct_gap_eV": 1.85, "layer_valence_top_at": "a point 0.7 of the way from Γ to X", "layer_conduction_bottom_at": "S", "layer_band_gap_hse06_eV": 2.5, "layer_ionisation_energy_eV": 8.69, "layer_electron_affinity_eV": 7.14, "layer_magnetic_order": "antiferromagnetic", "layer_thickness_between_outermost_nuclei_Å": 1.87, "layer_strain_when_freed_percent": {"least": -0.2, "greatest": -0.1}, "layer_spacing_in_the_crystal_Å": 4.35, "shortest_contact_between_layers_Å": 2.95}, "ground_state": {"method": "r²SCAN+U+rVV10", "program": "dft", "energy_above_hull_meV_per_atom": 200, "magnetic_order": "antiferromagnetic"}, "notes_on_the_results": {"notes": ["Where the edges lie is less sure than the gap, since other valleys may come close.", "In HSE06, by the DFT code, at the same positions and without spin–orbit coupling, the layer's gap is 2.50 eV. The crystal's gap in HSE06 is 2.14 eV.", "The cell given is the layer's magnetic one, with 2 times the area of its chemical cell.", "Its electrons with a Hubbard U keep the orbitals that they fill in the crystal.", "The remaining notes are on the crystal's structure and ground state.", "The crystal's structure is within 0.1 Å of space group R-3m.", "The crystal's relaxation began in space group C2/c with 6 atoms in the primitive cell, and didn't keep that symmetry.", "Another structure of this formula, one from our own calculations in space group Pnnm, lies 85 meV per atom below the crystal.", "Another structure of this formula, in space group C2/m, lies 52 meV per atom below the crystal."]}, "run_times": {"this_property": ["r²SCAN+U+rVV10 single point, 3 runs (12 atoms, 160 k-points, spin-polarised): 17 to 21 s each on 16 vCPUs (AMD EPYC), summing to 56 s.", "r²SCAN+U+rVV10 single point, 3 runs (6 atoms, 40 k-points, spin-polarised, cell with vacuum): 19 to 22 s each on 4 vCPUs (AMD EPYC), summing to 61 s.", "r²SCAN+U+rVV10 relaxation in a fixed cell, 8 runs (6 atoms, 40 k-points, spin-polarised, cell with vacuum): from 10 s (3 steps) to 14 s (4 steps) on 16 vCPUs (AMD EPYC), summing to 93 s.", "r²SCAN+U+rVV10 single point with band energies (6 atoms, 40 k-points, bands at 81 k-points, spin-polarised, cell with vacuum): 18 s on 16 vCPUs (AMD EPYC).", "r²SCAN+U+rVV10 single point with band energies, 2 runs (6 atoms, 40 k-points, spin-polarised, cell with vacuum): 26 s (bands at 11 k-points) and 35 s (bands at 35 k-points) on 4 vCPUs (AMD EPYC).", "HSE06 single point with band energies, 2 runs (spin-polarised): 22 s (6 atoms, 30 k-points, bands at 8 k-points) and 58 s (12 atoms, 64 k-points, bands at 7 k-points) on 16 vCPUs (AMD EPYC).", "Together these used 74 vCPU-minutes."]}}